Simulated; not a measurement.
{"formula": "K2AcRhO5", "space_group": "Immm", "property": "relaxed structure and formation energy", "method": {"name": "r²SCAN", "program": "dft", "known_error": "On oxides and halides in our tests, it missed measured formation enthalpies by 0.07 eV per atom and volumes by 1% on average."}, "notes": ["A learned potential took the relaxation's first steps, and DFT finished it. No distortion of lower symmetry was looked for, except any that an order of spins or orbitals brings, so the crystal may be unstable against one.", "The values with spin–orbit coupling rest on a further run, with no atom moved and the spins started along c. All the others leave it out.", "The hull is built from a list of measured and predicted phases of these elements, in the same method. Most of those were relaxed by a learned potential and then loosely by DFT, which in a few left the potential's cell as it was.", "In our tests the cohesive energies of 22 transition metals missed by 0.4 eV per atom on average, and a compound carries its elements' errors in proportion.", "The states at the Fermi level are averaged over about 0.1 eV.", "A label such as O1 counts that element's sites, in the structure's order.", "The formation energy is relative to bcc K, fcc Rh, fcc Ac and O₂ molecules.", "Our list of phases has no other structure of this formula, so none was compared.", "Actinium has no stable isotope, so this crystal is radioactive.", "Without a U, r²SCAN can turn an insulating oxide or halide with moments into a metal.", "The magnetic orders were compared without spin–orbit coupling, which is strong on Rh, and can change which is lowest.", "r²SCAN can give a metal moments that are too large, or that the real one lacks, and can choose the wrong order."], "structure": {"cell": {"a": 3.8, "b": 5.697, "c": 12.761}, "sites": [["K", "4i", 0, 0, 0.2141], ["Rh", "2b", 0, 0.5, 0.5], ["Ac", "2d", 0.5, 0, 0.5], ["O", "2a", 0, 0, 0], ["O", "8l", 0, 0.245, 0.395]], "relaxed_in": "r²SCAN", "before_relaxation": {"source": "a calculated one from the Alexandria database", "space_group": "Immm", "cell": {"a": 3.823, "b": 5.767, "c": 12.976}, "sites": [["K", "4i", 0, 0, 0.2137], ["Rh", "2b", 0, 0.5, 0.5], ["Ac", "2d", 0.5, 0, 0.5], ["O", "2a", 0, 0, 0], ["O", "8l", 0, 0.241, 0.3953]]}}, "values": {"formation_energy_eV_per_atom": -1.904, "energy_above_hull_meV_per_atom": 18, "cohesive_energy_eV_per_atom": 4.67, "band_gap_eV": 0.0, "states_at_fermi_level_per_eV_per_atom": 0.14, "unenhanced_sommerfeld_coefficient_mJ_per_K2_per_mol_of_atoms": 0.33, "density_g_per_cm3": 5.87, "volume_Å3_per_atom": 15.35, "magnetic_order": "antiferromagnetic", "kind_of_order_is_decided_in_this_method": true, "net_moment_μB_per_formula_unit": 0.0, "formation_energy_with_spin_orbit_eV_per_atom": -1.904, "band_gap_with_spin_orbit_eV": 0.0, "states_at_fermi_level_with_spin_orbit_per_eV_per_atom": 0.14, "dimensions_of_bonding": 3, "is_polar": false, "nearest_neighbours_Å": {"Rh–O": 1.9, "K–O": 2.7, "Ac–O": 2.71}, "neighbours": {"K": "7 O (2 at 2.70, 1 at 2.73 and 4 at 2.77 Å)", "Rh": "6 O (2 at 1.90 and 4 at 1.98 Å) [RhO₆ octahedron, angles 85 to 95°]", "Ac": "10 O (8 at 2.71 and 2 at 2.85 Å)", "O1": "2 Rh at 1.90 Å (180° apart), 2 K at 2.73 Å and 2 Ac at 2.85 Å", "O2": "1 Rh at 1.98 Å, 3 K (1 at 2.70 and 2 at 2.77 Å) and 2 Ac at 2.71 Å"}, "shortest_distances_of_other_pairs_Å": {"K–Rh": 3.33, "Rh–Ac": 3.42, "K–K": 3.54, "Rh–Rh": 3.8, "Ac–Ac": 3.8, "K–Ac": 3.95}, "lowest_mixture_of_other_formulas": [{"formula": "K2Ac2RhO7", "space_group": "R-3c", "share_of_atoms": 0.667, "formation_energy_eV_per_atom": -2.237, "structure_is_by_analogy": true}, {"formula": "K3Rh2O6", "space_group": "R-3", "share_of_atoms": 0.153, "formation_energy_eV_per_atom": -1.263, "structure_is_by_analogy": true}, {"formula": "K4RhO4", "space_group": "C2/m", "share_of_atoms": 0.125, "formation_energy_eV_per_atom": -1.33, "structure_is_by_analogy": true}, {"formula": "KRhO2", "space_group": "R-3m", "share_of_atoms": 0.056, "formation_energy_eV_per_atom": -1.278, "structure_is_by_analogy": true}], "energy_above_that_mixture_meV_per_atom": 18}, "notes_on_the_results": {"notes": ["Through its 6 O, Rh shares faces with 4 Ac, and corners with 2 Rh (Rh–O–Rh 180°). Through its 10 O, Ac shares faces with 4 Rh and 2 Ac, and corners with 2 Ac. That count leaves out K.", "Its electrons could fill whole bands, but these overlap the next by at least 0.75 eV."]}, "run_times": {"relaxation_and_ground_state": ["The learned potential PET-MAD, first guess at the structure, which DFT may not use (9 atoms): 10 s on 4 vCPUs (AMD EPYC).", "r²SCAN single point, 7 runs: from 17 s (9 atoms, 135 k-points, light settings) to 73 s (18 atoms, 72 k-points, spin-polarised, light settings) on 4 vCPUs (Intel Xeon), summing to 5.3 min.", "r²SCAN single point, 6 runs (spin-polarised): from 23 s (18 atoms, 72 k-points, light settings) to 3.6 min (18 atoms, 480 k-points) on 16 vCPUs (Intel Xeon), summing to 6.1 min.", "r²SCAN relaxation, 2 runs (spin-polarised): 95 s (9 atoms, 320 k-points, 6 steps) and 1.9 min (18 atoms, 144 k-points, 5 steps) on 16 vCPUs (Intel Xeon).", "r²SCAN single point with band energies (18 atoms, 480 k-points, bands at 241 k-points, spin-polarised): 3.0 min on 16 vCPUs (Intel Xeon).", "r²SCAN single point with density of states (18 atoms, 100 k-points, 800-point k-mesh for the density of states, spin-polarised): 42 s on 16 vCPUs (Intel Xeon).", "r²SCAN+SOC single point with density of states (18 atoms, 100 k-points, 800-point k-mesh for the density of states): 16 min on 16 vCPUs (Intel Xeon).", "Together these used 8.2 vCPU-hours."]}}